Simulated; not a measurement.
{"formula": "Co2Pd9Pt", "space_group": "P4/mmm", "property": "orbital make-up of the electronic states", "method": {"name": "r²SCAN, with Löwdin's projections of the states", "program": "our DFT code", "known_error": "In our tests on 61 crystals, our DFT code and VASP agreed within 0.05 eV on a centre and 1 point on a share nine times in ten, but another choice of orbitals often changes a share by 10 to 60% of itself, and typically moves a centre by 0.1 eV, or by 0.3 for an early metal's d and 0.7 for a metal's p."}, "notes": ["Our DFT code projects the states on free atoms' orbitals, made orthogonal by Löwdin's method, and our own script averages over energy, so counts and shares are approximate.", "A shell's centre is the mean energy of the middle 80% of its filled states, over all its element's atoms, and its marks are the means around their 10% and 90% points. Its count includes its share of the bonds, so a formally empty shell has one too.", "Energies are from the Fermi level, and states are counted down to −12 eV. A shell may have gaps between its marks, so its centre is a mean and needn't be a level. Weight in a distant band can pull a mark far out, and the centre too.", "Densities of states are of both spins, and are converged to about 5%, except beside narrow peaks and in dips. Those at the Fermi level are averaged over about 0.1 eV, so beside a steep edge they take in its tail.", "The rest of the states lies in shells that aren't named, such as most elements' outer s, or in no orbital, as between the atoms. Most metals' empty p shells aren't projected on, so their neighbours' counts and shares take in part of that weight.", "These states are calculated without spin–orbit coupling, which would split Pt 5d.", "The remaining notes are on the crystal's structure and ground state.", "r²SCAN puts the magnetic metals Cr, Fe and Co too low in energy beside many of their compounds, so one that has been made can seem unstable, most of all where that element is among its competing phases.", "r²SCAN can give a metal moments that are too large, or that the real one lacks, and can choose the wrong order."], "structure": {"cell": {"a": 3.865, "c": 11.655}, "sites": [["Co", "2g", 0, 0, 0.3344], ["Pd", "1c", 0.5, 0.5, 0], ["Pd", "2e", 0, 0.5, 0.5], ["Pd", "2h", 0.5, 0.5, 0.3368], ["Pd", "4i", 0, 0.5, 0.1731], ["Pt", "1a", 0, 0, 0]], "relaxed_in": "r²SCAN", "starting_structure": "a calculated one from the Alexandria database"}, "values": {"filled_shells": {"Co 3d": {"electrons_per_atom": 7.5, "centre_eV": -2.66, "lower_mark_eV": -4.7, "upper_mark_eV": -0.6}, "Pd 4d": {"electrons_per_atom": 9.3, "centre_eV": -2.79, "lower_mark_eV": -4.9, "upper_mark_eV": -0.7}, "Pt 5d": {"electrons_per_atom": 9.0, "centre_eV": -2.78, "lower_mark_eV": -5.1, "upper_mark_eV": -0.5}}, "states_at_the_fermi_level_per_eV_per_atom": 0.99, "mean_states_per_eV_per_atom_in_ranges_from_the_fermi_level": {"−1.5 to 0 eV": 1.6, "−0.3 to 0 eV": 1.25, "0 to 0.3 eV": 0.73, "0 to 1.5 eV": 0.62}, "shares_at_the_fermi_level_percent": {"Pd 4d": 68, "Co 3d": 13, "Pt 5d": 10, "the rest": 10}, "states_at_the_fermi_level_per_eV_per_atom_of_its_element": {"Co 3d": 0.75, "Pd 4d": 0.89, "Pt 5d": 1.18}}, "ground_state": {"method": "r²SCAN", "program": "our DFT code", "energy_above_hull_meV_per_atom": 31, "magnetic_order": "ferromagnetic"}, "notes_on_the_results": {"notes": ["Within 1.5 eV of the Fermi level the density of states, per eV and atom and averaged over about 0.1 eV, is highest (2.10) at the lower end of that range. Within 1.5 eV of the Fermi level it is lowest (0.39) at the upper end of that range."]}, "run_times": {"this_property": ["Our DFT code, r²SCAN single point with density of states (12 atoms, 243 k-points, 1,734-point k-mesh for the density of states, spin-polarised): 86 s on 16 vCPUs (Intel Xeon)."]}}